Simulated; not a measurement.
{"formula": "Cs2KLaBr6", "space_group": "P2_1/c", "property": "Bader charges", "method": {"name": "r²SCAN+rVV10, with Bader's analysis of the density", "program": "our DFT code", "known_error": "In our tests on over 100 crystals, our DFT code's and VASP's mean charges of an element differed by 0.01 e in the median, and by about 0.3 e at most, in perchlorates, where our DFT code's match a calculation with all the electrons."}, "notes": ["A Bader charge is not an oxidation state: in a salt it's usually smaller, and in an alloy it also counts how the atoms share the space.", "Our own script averages the atoms' charges, and gives any maximum of the density on a bond between two like atoms of a non-metal or metalloid to those atoms.", "The remaining notes are on the crystal's structure and ground state.", "The gap of a halide in r²SCAN+rVV10 is typically 25 to 35% too narrow, by our tests."], "values": {"mean_charges_e": {"Cs": 0.86, "K": 0.84, "La": 2.01, "Br": -0.76}, "mean_basin_volumes_Å3": {"Cs": 40.6, "K": 21.0, "La": 21.5, "Br": 45.5}}, "structure": {"cell": {"a": 7.954, "b": 8.659, "c": 14.183, "beta": 123.42}, "sites": [["Cs", "4e", 0.2227, 0.0766, 0.7516], ["K", "2a", 0, 0, 0], ["La", "2d", 0.5, 0, 0.5], ["Br", "4e", 0.1531, 0.1803, 0.4589], ["Br", "4e", 0.2807, 0.7083, 0.4571], ["Br", "4e", 0.3433, 0.0177, 0.2592]], "relaxed_in": "r²SCAN+rVV10", "starting_structure": "a calculated one from the Alexandria database"}, "ground_state": {"method": "r²SCAN+rVV10", "program": "our DFT code", "energy_above_hull_meV_per_atom": 27, "magnetic_order": "none"}, "notes_on_the_results": {"notes": ["The basins leave out 3% of the cell, where the density is under 0.001 electrons per bohr³."]}, "run_times": {"this_property": ["Our DFT code, r²SCAN+rVV10 single point with Bader charges (20 atoms, 60 k-points): 31 s on 16 vCPUs (Intel Xeon)."]}}